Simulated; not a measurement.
{"formula": "Ti6VSb", "space_group": "Amm2", "property": "plasma frequency and Fermi velocity", "method": {"name": "r²SCAN", "program": "The DFT code and BoltzTraP2 26.3.1", "known_error": "In our tests on 28 metals, its plasma frequencies missed the measured ones by 13% in the median and were mostly too high, most of all in the magnets Fe and FeSn, at 1.7 and 2.6 times the measured."}, "notes": ["BoltzTraP2 interpolated the bands from 878 irreducible k-points. The sums over the Fermi surface are at 300 K, without spin–orbit coupling. The plasma frequency is Drude's, unscreened. All electrons are taken to have one mean free path λ, which isn't calculated. Correlations that make electrons heavier are left out.", "These are the figures of the magnetic order that is given, and can change much with that order.", "The remaining notes are on the crystal's structure and ground state.", "r²SCAN can give a metal moments that are too large, or that the real one lacks, and can choose the wrong order."], "structure": {"cell": {"a": 4.666, "b": 6.264, "c": 9.597}, "sites": [["Ti", "2a", 0, 0, 0], ["Ti", "2b", 0.5, 0, 0.2636], ["Ti", "4d", 0, 0.2503, 0.2399], ["Ti", "4e", 0.5, 0.2251, 0.5259], ["V", "2a", 0, 0, 0.4722], ["Sb", "2b", 0.5, 0, 0.7906]], "relaxed_in": "r²SCAN", "starting_structure": "a calculated one from the Alexandria database"}, "values": {"plasma_frequency_eV": 1.61, "rms_fermi_velocity_1e5_m_per_s": 1.42, "resistivity_times_mean_free_path_1e-16_ohm_m2": 30.3, "lowest_plasma_frequency_eV": 1.11, "highest_plasma_frequency_eV": 2.06, "resistivity_times_mean_free_path_along_best_axis_1e-16_ohm_m2": 19.6, "resistivity_times_mean_free_path_along_worst_axis_1e-16_ohm_m2": 58.5}, "ground_state": {"method": "r²SCAN", "program": "dft", "energy_above_hull_meV_per_atom": 53, "magnetic_order": "antiferromagnetic"}, "notes_on_the_results": {"notes": ["The plasma frequency is 2.06 eV along b, 1.52 along a and 1.11 along c, with a root mean square of 1.61. On their own k-mesh, these sums have 0.87 states per eV and atom at the Fermi level.", "The resistivity times λ is 19.6 × 10⁻¹⁶ Ω m² along b, 32.4 along a and 58.5 along c, with a harmonic mean of 30.3.", "The remaining notes are on the crystal's structure and ground state.", "Against the structure on which the magnetic orders were first compared, the lowest one's relaxation shifts atoms by up to 0.08 Å."]}, "run_times": {"this_property": ["r²SCAN single point with band energies, 8 runs (16 atoms, 336 k-points, spin-polarised): from 41 s (bands at 60 k-points) to 2.3 min (bands at 320 k-points) on 16 vCPUs (AMD EPYC), summing to 13 min.", "BoltzTraP2, band interpolation and Boltzmann transport, 4 runs (16 atoms, 26 bands): from 5 s (60 irreducible k-points) to 14 s (878 irreducible k-points) on 4 vCPUs (AMD EPYC), summing to 29 s.", "Together these used 3.5 vCPU-hours."]}}